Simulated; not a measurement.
{"formula": "Zn6O(BO3)3(OH)", "space_group": "R3c", "property": "spin–orbit splittings at the band edges", "method": {"name": "r²SCAN with spin–orbit coupling", "program": "dft", "known_error": "In our tests on 11 semiconductors with no atom heavier than tellurium, r²SCAN's split-off energies were typically 5% under the measured ones (in Carrier and Wei, arXiv:cond-mat/0403409), while its gaps are usually too narrow, and its spin splittings have had only one test against measurement (Sakano et al., arXiv:1205.3005)."}, "notes": ["The bands, and so the gap, were made self-consistent with spin–orbit coupling, with no atom moved.", "Coordinates of k are in the reciprocal axes of the conventional cell.", "The remaining notes are on the crystal's structure and ground state.", "The gap in r²SCAN is typically 20 to 30% too narrow, by our tests."], "structure": {"cell": {"a": 8.151, "c": 26.158}, "sites": [["Zn", "18b", 0.0544, 0.4997, 0], ["Zn", "18b", 0.1722, 0.3967, 0.1095], ["H", "6a", 0, 0, 0.3817], ["B", "18b", 0.145, 0.3333, 0.2214], ["O", "6a", 0, 0, 0.341], ["O", "6a", 0, 0, 0.4353], ["O", "18b", -0.0009, 0.3525, 0.3882], ["O", "18b", 0.0186, 0.4038, 0.8427], ["O", "18b", 0.068, 0.3497, 0.2666]], "relaxed_in": "r²SCAN", "starting_structure": "a calculated one from the Materials Project"}, "values": {"r²SCAN_gap_without_the_coupling_eV": 3.36, "r²SCAN_gap_with_the_coupling_eV": 3.35, "valence_top_at": "near k = (0.23, 0.23, 0)", "conduction_bottom_at": "Γ", "valence_spin_splitting_meV": 4, "conduction_spin_splitting_meV": 0, "conduction_spin_splitting_coefficient_α_eV_Å": "under 0.05"}, "ground_state": {"method": "r²SCAN", "program": "dft", "energy_above_hull_meV_per_atom": 12, "magnetic_order": "none"}, "notes_on_the_results": {"notes": ["Without the coupling, neither edge is a threefold level that lies clear of the other bands, so no split-off energy is given.", "Spins at the valence edge: the band's two branches lie 3.7 meV apart. The edge is a valley away from the k-points at which time reversal makes them meet, so it has no linear coefficient.", "Spins at the conduction edge: the band's two branches lie within 1 meV of each other. Near Γ they have no splitting that is linear in k, or one with a coefficient under 0.05 eV Å."]}, "run_times": {"this_property": ["r²SCAN+SOC single point with band energies (42 atoms, 25 k-points, with a search for the band edges over many further k-points): 63 s on 16 vCPUs (AMD EPYC)."]}}